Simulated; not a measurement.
{"formula": "AsP3", "space_group": "R3m", "property": "relaxed structure and formation energy", "method": {"name": "r²SCAN+rVV10", "program": "dft", "known_error": "On layered crystals in our tests, it missed measured formation enthalpies by 0.08 eV per atom and volumes by 1.9% on average. Its competing phases and elements may have used any of our builds. Put on one zero, their energies agreed within 0.13 meV per atom in nine of ten, but about one magnetic run in fifty ended in another state."}, "notes": ["The hull is built from a list of measured and predicted phases of these elements, in the same method. Most of those were relaxed by a learned potential and then loosely by DFT, which in a few left the potential's cell as it was.", "A label such as P1 counts that element's sites, in the structure's order.", "The formation energy is relative to grey As and black P (measured enthalpies usually start from red P or else from white P, which lies higher)."], "caution": "Some of these results are doubtful; see the notes after them.", "structure": {"cell": {"a": 3.354, "c": 28.281}, "sites": [["As", "3a", 0, 0, 0], ["P", "3a", 0, 0, 0.1642], ["P", "3a", 0, 0, 0.38], ["P", "3a", 0, 0, 0.5403]], "relaxed_in": "r²SCAN+rVV10", "before_relaxation": {"source": "a calculated one from the Alexandria database", "space_group": "R3m", "cell": {"a": 3.367, "c": 34.083}, "sites": [["As", "3a", 0, 0, 0], ["P", "3a", 0, 0, 0.1641], ["P", "3a", 0, 0, 0.3728], ["P", "3a", 0, 0, 0.5332]]}}, "values": {"formation_energy_eV_per_atom": 0.079, "energy_above_hull_meV_per_atom": 79, "cohesive_energy_eV_per_atom": 3.35, "band_gap_eV": 0.22, "gap_is_direct": false, "least_direct_gap_eV": 1.52, "density_g_per_cm3": 3.03, "volume_Å3_per_atom": 22.96, "magnetic_order": "none", "dimensions_of_bonding": 2, "is_polar": true, "nearest_neighbours_Å": {"P–P": 2.28, "As–P": 2.34}, "neighbours": {"As": "3 P at 2.34 Å", "P1": "3 P at 2.28 Å", "P2": "3 As at 2.34 Å", "P3": "3 P at 2.28 Å"}, "lowest_mixture_of_other_formulas": [{"formula": "P", "share_of_atoms": 0.75}, {"formula": "As", "share_of_atoms": 0.25}], "energy_above_that_mixture_meV_per_atom": 79}, "notes_on_the_results": {"notes": ["DFT reaches this structure both by itself and after a learned potential has taken the relaxation's first steps. No distortion of lower symmetry was looked for, except any that an order of spins or orbitals brings, so the crystal may be unstable against one.", "With a gap as narrow as this crystal's, r²SCAN+rVV10 can put the wrong valley lowest, as it does in Ge.", "The crystal's relaxation moved far from the starting structure.", "Through its 3 P, As shares corners with 6 As (As–P–As 91°).", "The strongest bonds, judged by their lengths, form layers, and the shortest contact between those is P–P at 3.85 Å.", "Another structure of this formula, one from Alexandria in space group Cm, lies 17 meV per atom below the crystal. That structure has a formation energy of 0.061 eV per atom and 22.6 Å³ per atom, and is listed with 4 atoms in its primitive cell. On its own mesh of k-points, that structure's gap is 0.2 eV in r²SCAN+rVV10 (a full calculation, which looks between those k-points, may find it up to 1 eV narrower, or closed).", "No moments survive from a start with parallel spins.", "The band gap is indirect, from Γ to a point near k = (0.38, 0, 0.58). The least direct gap lies at a point near k = (0, 0.22, 0.28). Here k is in the reciprocal axes of the conventional cell.", "In r²SCAN+rVV10, a gap as narrow as this crystal's is often half the real one, or less."]}, "run_times": {"relaxation_and_ground_state": ["The learned potential PET-MAD, first guess at the structure, which DFT may not use (4 atoms): 8 s on 4 vCPUs (AMD EPYC).", "r²SCAN+rVV10 single point, 4 runs (4 atoms): from 5 s (128 k-points, light settings) to 7 s (100 k-points, spin-polarised) on 4 vCPUs (Intel Xeon), summing to 25 s.", "r²SCAN+rVV10 relaxation, 4 runs (4 atoms): from 8 s (98 k-points, 5 steps) to 14 s (196 k-points, 9 steps) on 4 vCPUs (Intel Xeon), summing to 42 s.", "r²SCAN+rVV10 single point with band energies, 3 runs (4 atoms, 338 k-points): from 7 s (bands at 12 k-points) to 13 s (bands at 141 k-points) on 4 vCPUs (Intel Xeon), summing to 28 s.", "Together these used 6.9 vCPU-minutes."]}}